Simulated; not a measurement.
{"formula": "BaMg7Al5", "space_group": "Imm2", "property": "plasma frequency and Fermi velocity", "method": {"name": "r²SCAN", "program": "The DFT code and BoltzTraP2 26.3.1", "known_error": "In our tests on 28 metals, its plasma frequencies missed the measured ones by 13% in the median and were mostly too high, most of all in the magnets Fe and FeSn, at 1.7 and 2.6 times the measured."}, "notes": ["BoltzTraP2 interpolated the bands from 6141 irreducible k-points. The sums over the Fermi surface are at 300 K, without spin–orbit coupling. The plasma frequency is Drude's, unscreened. All electrons are taken to have one mean free path λ, which isn't calculated. Correlations that make electrons heavier are left out."], "structure": {"cell": {"a": 5.663, "b": 10.002, "c": 10.031}, "sites": [["Ba", "2a", 0, 0, 0], ["Mg", "2a", 0, 0, 0.3485], ["Mg", "2a", 0, 0, 0.6427], ["Mg", "2b", 0, 0.5, 0.2704], ["Mg", "4d", 0, 0.2845, 0.497], ["Mg", "4d", 0, 0.3539, 0.9939], ["Al", "2b", 0, 0.5, 0.7217], ["Al", "8e", 0.2493, 0.2542, 0.7466]], "relaxed_in": "r²SCAN", "starting_structure": "a calculated one from the Alexandria database"}, "values": {"plasma_frequency_eV": 4.85, "rms_fermi_velocity_1e5_m_per_s": 6.9, "resistivity_times_mean_free_path_1e-16_ohm_m2": 15.4, "lowest_plasma_frequency_eV": 3.9, "highest_plasma_frequency_eV": 5.83, "resistivity_times_mean_free_path_along_best_axis_1e-16_ohm_m2": 11.6, "resistivity_times_mean_free_path_along_worst_axis_1e-16_ohm_m2": 21.0}, "ground_state": {"method": "r²SCAN", "program": "dft", "energy_above_hull_meV_per_atom": 22, "magnetic_order": "none"}, "notes_on_the_results": {"notes": ["The plasma frequency is 5.83 eV along a, 4.61 along b and 3.90 along c, with a root mean square of 4.85. On their own k-mesh, these sums have 0.41 states per eV and atom at the Fermi level.", "The resistivity times λ is 11.6 × 10⁻¹⁶ Ω m² along a, 16.4 along b and 21.0 along c, with a harmonic mean of 15.4."]}, "run_times": {"this_property": ["r²SCAN single point with band energies, 13 runs (13 atoms, 160 k-points): from 10 s (bands at 51 k-points) to 90 s (bands at 2,047 k-points) on 16 vCPUs (AMD EPYC), summing to 8.8 min.", "BoltzTraP2, band interpolation and Boltzmann transport, 5 runs (13 atoms, 7 bands): from 6 s (51 irreducible k-points) to 34 s (2,207 irreducible k-points) on 4 vCPUs (AMD EPYC), summing to 73 s.", "BoltzTraP2, band interpolation and Boltzmann transport (13 atoms, 7 bands, 6,141 irreducible k-points): 2.1 min on 32 vCPUs (AMD EPYC).", "Together these used 3.6 vCPU-hours."]}}